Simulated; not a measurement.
{"formula": "Mg6PtIn2", "space_group": "P-62m", "property": "electric field gradients and quadrupole couplings", "method": {"name": "r²SCAN", "program": "dft", "known_error": "These runs use's own PAW data, which differ from the ground state's."}, "notes": ["The gradients are for atoms at rest. Vzz is the tensor's principal value of largest size. A coupling is the size of eQVzz/h, for the isotope's tabulated quadrupole moment Q (Stone, IAEA, INDC(NDS)-0833, 2021). A site's number counts its element's sites in the structure's order.", "Spin–orbit coupling is left out, which can move the gradients at and beside Pt and In. In our tests it moved some heavy elements' by next to nothing, and Bi's in Bi₂Se₃ by over half.", "We haven't compared a gradient at Pt with measurement, so the known error doesn't cover it."], "caution": "Some of these results are doubtful; see the notes after them.", "values": {"sites": {"Mg1": {"Vzz_1e21_V_per_m2": -0.64, "asymmetry": 0.66, "isotope": "25Mg", "quadrupole_coupling_size_MHz": 3.1, "highest_NQR_line_MHz": 0.869}, "Mg2": {"Vzz_1e21_V_per_m2": 0.83, "asymmetry": 0.11, "isotope": "25Mg", "quadrupole_coupling_size_MHz": 4.02, "highest_NQR_line_MHz": 1.2}, "Pt": {"Vzz_1e21_V_per_m2": 13.2, "asymmetry": 0.0, "Vzz_axis": "along c"}, "In": {"Vzz_1e21_V_per_m2": 12.8, "asymmetry": 0.0, "isotope": "115In", "quadrupole_coupling_size_MHz": 239, "highest_NQR_line_MHz": 39.8}}}, "structure": {"cell": {"a": 8.004, "c": 3.426}, "sites": [["Mg", "3f", 0.362, 0, 0], ["Mg", "3g", 0.7454, 0, 0.5], ["Pt", "1a", 0, 0, 0], ["In", "2d", "1/3", "2/3", 0.5]], "relaxed_in": "r²SCAN", "starting_structure": "a calculated one from the Alexandria database"}, "ground_state": {"method": "r²SCAN", "program": "dft", "energy_above_hull_meV_per_atom": 0, "magnetic_order": "none"}, "notes_on_the_results": {"notes": ["By Löwdin's projections in the DFT code, Pt's d orbitals hold 9.52 electrons, and dxy + dx²−y² − (dxz + dyz)/2 − dz² is −0.03, with z along the axis of Vzz. These counts move charge from anions to cations, so they compare only between sites with like neighbours, and to about 0.03 electron. A positive imbalance makes Vzz more positive, but uneven p orbitals, which aren't counted, often outweigh it.", "The gradient at Pt is what is left of large parts that cancel.", "At Mg1, Mg2 and In, a coarser mesh of k-points may change the gradient by up to a quarter, or by 0.04 × 10²¹ V/m² where it is small."]}, "run_times": {"this_property": ["r²SCAN single point with electric field gradients (9 atoms, 2,400 k-points): 98 s on 4 vCPUs (Intel Xeon).", "r²SCAN single point with electric field gradients on a coarser k-mesh as a check (9 atoms, 1,216 k-points): 20 s on 4 vCPUs (AMD EPYC).", "r²SCAN single point (9 atoms, 540 k-points): 26 s on 4 vCPUs (AMD EPYC).", "Together these used 9.6 vCPU-minutes."]}}